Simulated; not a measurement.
{"formula": "Al2Ge2O7", "space_group": "C2/c", "property": "Seebeck coefficient against doping and temperature", "of": {"carriers": "holes"}, "method": {"name": "Boltzmann equation at a constant relaxation time, on HSE06's bands with spin–orbit coupling, as our own script fitted them to its levels and r²SCAN's", "program": "The DFT code and BoltzTraP2 26.3.1", "known_error": "In our only tests with gaps over 1 eV in r²SCAN, on three oxides and TiCoSb, whose gaps reach 2.2 eV, it fell short of all 14 measured coefficients, typically by a third. Our checks add no k-points between the lines that a note describes, so a value can occasionally be off by several times what they show, above all where many bands cross near an edge, as in a supercell."}, "notes": ["Each mass is that of one parabolic band with as many holes and the same conductivity or Seebeck coefficient.", "The values without an axis are for grains of all orientations side by side. In so low a symmetry the axes are the conductivity's principal ones, which are found anew at each doping and temperature.", "While one sign of carrier conducts, the coefficient depends on how the relaxation time changes with energy, and not on its length. The second set of values has scattering in proportion to the density of states, which in doped crystals missed measurements by more, nearly always falling short, and sometimes had the wrong sign.", "Doping only moves the Fermi level in the static crystal's bands, which is crude at 10²¹ per cm³. Phonon drag and polarons are left out, and whether the crystal can be so doped or so heated isn't calculated.", "The remaining notes are on the crystal's structure and ground state.", "The gap in r²SCAN is typically 20 to 30% too narrow, by our tests."], "caution": "Some of these results are doubtful; see the notes after them.", "values": {"net_doping_per_cm3": [1e+18, 1e+19, 1e+20, 1e+21], "seebeck_coefficient_microvolt_per_K": {"300 K": [724, 525, 329, 147], "600 K": [812, 614, 416, 223], "900 K": [856, 657, 459, 263]}, "seebeck_coefficient_with_scattering_by_density_of_states_microvolt_per_K": {"300 K": [667, 468, 272, 87], "600 K": [756, 558, 360, 169], "900 K": [812, 613, 415, 222]}, "seebeck_coefficient_by_axis_microvolt_per_K": {"best conducting": {"300 K": [732, 534, 338, 158], "600 K": [816, 617, 419, 224], "900 K": [852, 653, 455, 257]}, "second": {"300 K": [710, 512, 316, 134], "600 K": [808, 609, 412, 221], "900 K": [856, 658, 460, 265]}, "third": {"300 K": [725, 526, 328, 136], "600 K": [810, 611, 414, 222], "900 K": [867, 669, 471, 277]}}, "conductivity_over_relaxation_time_1e18_per_ohm_m_s": {"300 K": [0.0054, 0.054, 0.53, 4.8], "600 K": [0.0037, 0.037, 0.37, 3.4], "900 K": [0.0028, 0.028, 0.28, 2.7]}, "conductivity_over_relaxation_time_by_axis_1e18_per_ohm_m_s": {"best conducting": {"300 K": [0.0082, 0.082, 0.81, 7.6], "600 K": [0.006, 0.06, 0.59, 5.6], "900 K": [0.0046, 0.045, 0.45, 4.3]}, "second": {"300 K": [0.0054, 0.054, 0.53, 4.5], "600 K": [0.0034, 0.034, 0.34, 3.1], "900 K": [0.0026, 0.026, 0.26, 2.4]}, "third": {"300 K": [0.0025, 0.025, 0.25, 2.2], "600 K": [0.0017, 0.017, 0.17, 1.5], "900 K": [0.0013, 0.013, 0.13, 1.2]}}, "fermi_level_below_the_valence_band_top_eV": {"300 K": [-0.16, -0.1, -0.04, 0.04], "600 K": [-0.38, -0.26, -0.14, -0.01], "900 K": [-0.62, -0.44, -0.26, -0.08]}, "conductivity_mass_in_electron_masses": {"300 K": [5.3, 5.3, 5.3, 5.9], "600 K": [7.6, 7.6, 7.7, 8.3], "900 K": [10, 10, 10, 11]}, "seebeck_mass_in_electron_masses": {"300 K": [5.9, 5.9, 5.9, 5.9], "600 K": [5.9, 5.9, 5.9, 5.9], "900 K": [5.5, 5.5, 5.5, 5.4]}, "highest_power_factor_over_relaxation_time_1e10_W_per_m_K2_s": {"300 K": 10, "600 K": 17, "900 K": 18}, "doping_at_that_power_factor_per_cm3": {"300 K": 8e+20, "600 K": 1e+21, "900 K": 1e+21}, "seebeck_coefficient_at_that_power_factor_microvolt_per_K": {"300 K": 160, "600 K": 223, "900 K": 263}, "gap_of_these_bands_eV": 5.62}, "structure": {"cell": {"a": 7.159, "b": 7.741, "c": 9.715, "beta": 110.49}, "sites": [["Al", "8f", 0.1707, 0.0769, 0.4788], ["Ge", "8f", 0.2407, 0.2517, 0.7946], ["O", "4e", 0, 0.6659, 0.25], ["O", "8f", 0.1008, 0.0831, 0.1026], ["O", "8f", 0.2111, 0.2723, 0.3714], ["O", "8f", 0.2133, 0.4313, 0.1014]], "relaxed_in": "r²SCAN", "starting_structure": "a measured one from the Crystallography Open Database"}, "ground_state": {"method": "r²SCAN", "program": "dft", "energy_above_hull_meV_per_atom": 28, "magnetic_order": "none"}, "notes_on_the_results": {"notes": ["The holes are so heavy that they may hop rather than move in bands, which the calculation assumes.", "The bands are r²SCAN's, corrected by a fit to HSE06's own levels at 38 k-points. Near the edges the fit misses a point that is left out of it by about 3 meV, on average.", "The bands have a gap of 5.62 eV, against a gap of 4.44 eV in r²SCAN with spin–orbit coupling.", "Within 0.3 eV of their top, the valence bands have maxima at Γ (one valley), at Γ (one valley, 0.13 eV lower), at Γ (one valley, 0.16 eV lower) and at a point near k = (0.12, 0.07, −0.35) (2 valleys, 0.21 eV lower). Here k is in the reciprocal axes of the conventional cell. Valleys with a barrier of under 15 meV between them count as one. Where two bands cross, the interpolation can make the crossing look like a valley.", "The sums count the calculated bands' states within 1.2 eV of the band edges, with BoltzTraP2's limit on the Fermi function's argument (fd._FD_XMAX) set to 60. For the second set, our script finds the mean squared velocity at each energy in bins of 0.005 meV, on up to eight randomly shifted k-meshes.", "BoltzTraP2 interpolated the bands from 700 k-points that symmetry leaves distinct, and misses further points near the edges by about 1 meV. The crystal's lattice planes lie up to 9.1 Å apart, so each k-point near a band edge was put on a line of 16 across the zone, at right angles to those planes. As a check, the sums were repeated with lines of half as many, and with a Fourier series that is smoother from one line to the next, each time with other random shifts. That changes the given tables of Seebeck coefficients and conductivities by 3% or less, with a coefficient's size taken as at least 86 μV/K and at most 500.", "The highest power factor is sought among the dopings of 10¹⁷ to 10²¹ per cm³ that give the coefficient the carriers' own sign, and leave the Fermi level within 0.5 eV of the gap. At 600 and 900 K it is still rising at one of those limits."]}, "run_times": {"this_property": ["r²SCAN+SOC single point with band energies, 10 runs (22 atoms, 45 k-points): from 41 s (bands at 8 k-points) to 5.9 min (bands at 96 k-points) on 16 vCPUs, summing to 32 min.", "Gaussian-process model of a hybrid's correction to the bands, 3 runs: 1 to 2 s each on 4 vCPUs (AMD EPYC), summing to 5 s.", "HSE06+SOC single point with band energies, 3 runs (22 atoms, 18 k-points, light settings): from 10 min (bands at 9 k-points) to 13 min (bands at 12 k-points) on 16 vCPUs (AMD EPYC), summing to 35 min.", "BoltzTraP2, band interpolation and Boltzmann transport, 3 runs (22 atoms, 13 bands): from 24 s (354 irreducible k-points) to 35 s (700 irreducible k-points) on 4 vCPUs (AMD EPYC), summing to 94 s.", "BoltzTraP2, band interpolation and search for valleys (22 atoms, 13 bands, 130 irreducible k-points): 6 s on 4 vCPUs (AMD EPYC).", "Together these used 18 vCPU-hours."]}}